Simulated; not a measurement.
{"formula": "EuSe", "space_group": "Fm-3m", "property": "the elastic constants, and the bulk, shear and Young's moduli", "method": {"name": "small strains, starting from the crystal as relaxed in r²SCAN+D3", "program": "our DFT code", "run_in": "r²SCAN+D3", "as_run": ["Our DFT code strained the relaxed crystal, in r²SCAN+D3."], "in_general": "The cell is strained slightly along each independent direction, its atoms are relaxed, and the elastic constants are read from the stresses, in the ground state's own method and magnetic order. The moduli are Hill's means for a dense polycrystal at 0 K. They say how a perfect crystal gives at first, and nothing of when it yields or breaks. Our DFT code, VASP or ABINIT gives the forces and stresses, and our own scripts fit the constants to them. Outside our DFT code they also relax the atoms, and they correct VASP's stress for its cutoff.", "caveats": ["The ground state's runs didn't search the filling of the open d or f shell, so a state of lower energy, perhaps with a gap, may have been missed."]}, "notes": ["Our DFT code strained the relaxed crystal, in r²SCAN+D3."], "values": {"bulk_modulus_in_GPa": 49, "shear_modulus_in_GPa": 36, "Young's_modulus_in_GPa": 86}, "structure": {"cell": {"a": 6.079}, "sites": [["Eu", "4a", 0, 0, 0], ["Se", "4b", 0.5, 0.5, 0.5]], "relaxed_in": "r²SCAN+D3", "starting_structure": "a measured one from the Crystallography Open Database"}, "notes_on_the_results": {"notes": ["Elastic constants in GPa (atoms relaxed under strains of about 2%): C₁₁ = 131, C₁₂ = 8.0, C₄₄ = 24.4.", "A polycrystal, by Hill's mean: bulk modulus 48.9 GPa, shear modulus 35.6 GPa, Young's modulus 86.0 GPa, Poisson's ratio 0.21."]}, "run_times": {"this_calculation": ["Our DFT code, r²SCAN+D3 relaxation in a fixed cell for the elastic constants, 3 runs (2 atoms, 19×19×19 k-mesh, spin-polarised, 1 step): 35 s to 1.8 min each on 16 vCPUs (Intel Xeon), summing to 3.2 min."]}}